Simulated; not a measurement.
{"material": "amorphous SiO₂/largely crystalline HfO₂ with an oxide layer of 75% Ti and 25% Sr", "family": "dipole layers between amorphous silica and largely crystalline hafnia", "design": {"dopant": "Ti", "codopant": "Sr", "share": 25}, "added_cations_1e14_per_cm2": {"Sr": 1.81, "Ti": 5.44}, "method": "Learned potentials made this structure. NEP89 quenched the two films, and PET-MAD relaxed them, and then, with every mass set to 25 u, melted the middle of the stack at 5000 K, held it at 3200 K for 4.5 ps, cooled it to 1400 K in 9 ps and then to 100 K, and relaxed it. r²SCAN at 500 eV (PAW, Γ point, dipole correction) then relaxed it for up to 12 steps, towards 0.12 eV/Å. Atoms tagged 0 stayed where the potentials put them, and those tagged 2 moved as one body. The undoped stacks' and crystalline oxides' values were calculated beforehand in the DFT code, with the same PAW files. A threshold shift is the vacuum step of a blank, which is the same stack with a layer of HfO₂, less this stack's.", "check_against_measurements": "This method missed its check: for six elements, differences between mean shifts were 0.32 V off, where 0.25 was allowed and predicting no change gives 0.44. That supports a large change's direction, and not its size. The other quantities are unchecked. Measured with Sr alone, in other stacks: the most negative of five caps of unknown dose (Kirsch et al., Applied Physics Letters, 2008), whose shifts were 0.25 to 0.6 V in size (Sivasubramani et al., VLSI Symposium 2007). Measured with Ti alone, in other stacks: about +0.25 V for 1 nm of its oxide (Maeng et al., Applied Physics Letters 96, 082905, 2010).", "limits": "There is no silicon channel, gate metal or fixed charge, and the layer was put at the interface by hand. The potentials have no explicit long-range electrostatics. PET-MAD's energies favour large dipoles more than r²SCAN's do, so it probably exaggerates differences between layers. The slab's free faces can set its gap. The melt's height is fixed by an assumed volume for each oxide, which the added thickness mostly repeats.", "note": "This is one small glass. Its step scatters from glass to glass by 0.6 to 1.2 V, depending on the layer, so only the mean of many is a prediction. A state's shares are as the DFT code divides it among the atoms, and another division would give other shares.", "zero_of_the_shifts": "The blank only adds HfO₂ to HfO₂, which should shift nothing, yet its vacuum step lies 0.26 ± 0.05 V from that of the stack with no layer, for an unknown cause. So the zero of these shifts is unsure by about that much, and those from the blank were mostly more negative than the measured ones.", "threshold_shift_of_all_cells_V": {"mean": -0.443, "standard_error": 0.079, "cells": 128, "mean_from_the_stack_with_no_layer": -0.178}, "r2SCAN": {"vacuum_step_hafnia_less_silica_eV": -0.302, "slab_gap_eV": 2.813, "highest_filled_state_shares": {"O": 0.96, "Si": 0.0, "Hf": 0.04, "Ti": 0.0, "Sr": 0.0}, "lowest_empty_state_shares": {"O": 0.2, "Si": 0.01, "Hf": 0.01, "Ti": 0.77, "Sr": 0.0}, "threshold_shift_V": -1.316, "largest_force_left_eV_per_angstrom": 0.058, "dopants": {"Sr": {"effective_coordination_number": 4.24, "oxygen_bond_angstrom": 2.504, "share_of_its_oxygens_on_Si": 0.8, "share_of_its_oxygens_on_Hf": 0.3}, "Ti": {"effective_coordination_number": 4.43, "oxygen_bond_angstrom": 1.868, "share_of_its_oxygens_on_Si": 0.48, "share_of_its_oxygens_on_Hf": 0.48}}, "Si_O_Si_bridges": 40, "oxygens_on_one_Si": 16, "O_O_bonds": 0}, "structure_from_the_learned_potentials": {"cell_angstrom": [10.5, 10.5, 29.0], "elements": "O O O O O O Si Si O Si Si O Si Si O O O Si O O O O O Si O Si O O O O O O Si O O Si Si Si O Si O O O O Si O O O Si O O Si Si Si O Si O O O Si O Si O O O Si O O O Si O O O Hf O Hf O O Hf O O O O O Hf Hf O O O O O O Hf O Hf O O O O Hf O O O O O O Hf Hf Hf Hf O O Hf O O O Hf Hf O O O Hf O O O Hf Hf Hf O Hf O O O Hf Hf O O Hf O O O O O Hf O O Ti O Ti O O Ti O O O O Sr O Ti O Sr O O O Ti Ti", "tags": "0100101101011100000011111000011001011101100101010000111000100011111111112112211222121222121121121111222111121211222221222121222221211211121121111111111111111111111111", "positions_angstrom": [[6.141, 8.973, 7.381], [1.06, 1.67, 12.651], [9.391, 1.949, 9.141], [10.166, 5.298, 6.335], [1.346, 7.756, 9.78], [6.963, 2.756, 8.494], [8.33, 3.198, 9.227], [4.257, 2.324, 14.311], [1.742, 6.793, 5.563], [3.717, 10.208, 10.525], [8.683, 5.002, 6.941], [9.779, 0.494, 11.202], [7.64, 4.887, 11.58], [9.878, 1.742, 16.376], [5.403, 3.307, 6.536], [3.148, 7.397, 7.74], [1.824, 9.548, 8.064], [3.17, 6.574, 6.335], [3.683, 3.306, 8.513], [4.172, 9.455, 9.13], [4.491, 1.157, 10.682], [4.443, 4.4, 10.716], [9.934, 7.724, 11.923], [3.11, 3.9, 9.909], [6.984, 0.728, 11.882], [0.199, 6.823, 6.085], [8.494, 9.266, 6.657], [4.538, 7.1, 5.607], [6.724, 8.22, 5.086], [0.614, 9.735, 13.095], [3.422, 1.629, 15.468], [7.877, 6.436, 6.72], [0.592, 8.653, 8.651], [2.211, 3.035, 10.907], [10.077, 9.801, 9.134], [9.089, 0.424, 9.643], [2.398, 6.623, 10.277], [7.764, 8.006, 15.115], [7.638, 0.006, 8.895], [5.43, 0.61, 11.948], [7.494, 4.33, 16.102], [3.407, 5.007, 6.587], [8.854, 4.558, 8.514], [2.227, 5.216, 9.473], [5.357, 8.448, 6.024], [6.944, 4.332, 12.946], [4.016, 9.436, 6.366], [4.813, 7.7, 17.608], [8.147, 7.855, 5.875], [7.968, 3.675, 6.256], [6.979, 1.038, 6.548], [7.304, 10.127, 7.369], [10.13, 8.458, 13.322], [5.154, 5.698, 10.031], [2.102, 10.355, 10.913], [4.506, 4.257, 7.502], [0.11, 7.644, 7.487], [5.345, 5.358, 8.416], [8.782, 8.855, 14.167], [3.329, 9.028, 7.814], [9.567, 7.525, 5.107], [6.842, 2.643, 6.884], [7.956, 3.477, 10.773], [1.578, 10.127, 18.344], [3.246, 3.178, 13.362], [0.818, 0.274, 11.859], [4.045, 6.897, 10.284], [4.594, 9.597, 11.823], [6.612, 5.86, 10.745], [1.853, 3.105, 12.508], [1.899, 6.373, 11.793], [3.14, 9.724, 16.444], [10.313, 3.557, 23.912], [3.317, 8.958, 18.426], [10.19, 5.275, 20.312], [10.311, 10.247, 22.387], [5.062, 9.129, 22.1], [6.816, 5.356, 20.318], [5.113, 6.479, 19.68], [5.061, 6.407, 21.901], [5.062, 3.877, 22.091], [6.81, 3.558, 23.91], [3.28, 2.433, 20.098], [8.561, 9.132, 22.094], [4.913, 1.149, 19.789], [6.812, 4.996, 22.381], [10.314, 6.363, 23.852], [10.309, 1.114, 23.864], [8.056, 2.638, 18.528], [1.561, 9.127, 22.095], [2.228, 2.019, 17.909], [3.368, 5.133, 20.207], [1.561, 7.655, 23.484], [3.248, 10.393, 20.234], [3.404, 3.782, 18.504], [8.562, 3.882, 22.098], [8.507, 1.847, 15.515], [10.293, 7.587, 19.364], [0.801, 4.238, 12.933], [6.558, 9.08, 17.624], [5.069, 1.156, 21.903], [8.562, 6.41, 21.898], [3.309, 8.803, 23.914], [6.789, 0.533, 20.3], [6.776, 7.695, 19.325], [4.867, 1.096, 13.414], [6.82, 2.366, 16.933], [1.562, 2.408, 23.489], [8.413, 6.621, 19.866], [5.061, 7.656, 23.487], [2.85, 7.145, 15.313], [10.371, 2.372, 19.911], [10.314, 4.994, 22.381], [3.312, 6.361, 23.856], [1.566, 6.404, 21.898], [10.31, 8.805, 23.911], [3.312, 10.242, 22.386], [10.209, 9.26, 18.228], [6.811, 6.364, 23.855], [6.812, 8.806, 23.913], [8.563, 1.162, 21.903], [1.6, 1.199, 19.77], [1.564, 3.875, 22.094], [8.282, 9.616, 18.691], [3.313, 3.555, 23.911], [3.313, 4.993, 22.381], [8.561, 7.66, 23.483], [5.063, 2.41, 23.485], [3.314, 1.113, 23.855], [8.645, 0.999, 19.645], [1.558, 1.155, 21.906], [2.085, 7.132, 17.785], [3.328, 7.619, 19.94], [6.812, 10.248, 22.388], [10.023, 3.884, 18.704], [10.347, 10.362, 20.221], [0.309, 8.682, 16.396], [8.562, 2.409, 23.49], [7.783, 6.414, 14.679], [5.169, 2.486, 18.226], [6.816, 1.115, 23.863], [9.767, 0.796, 17.717], [4.863, 5.243, 18.133], [1.588, 6.326, 19.711], [3.092, 4.585, 16.569], [0.639, 1.068, 15.582], [1.179, 7.178, 16.057], [5.543, 3.085, 15.012], [8.678, 5.81, 16.438], [5.027, 10.013, 18.592], [5.142, 5.913, 15.07], [2.202, 0.798, 16.516], [9.1, 5.393, 11.937], [0.386, 7.199, 14.095], [10.407, 5.804, 16.206], [1.442, 4.589, 18.667], [4.173, 8.994, 14.397], [8.252, 7.728, 16.701], [6.443, 4.818, 14.662], [8.636, 5.439, 18.237], [8.598, 1.985, 13.047], [6.37, 8.728, 15.402], [10.232, 3.243, 16.858], [6.713, 0.463, 16.934], [3.951, 6.1, 16.517], [0.254, 6.055, 12.526]]}, "structure_after_r2SCAN": {"cell_angstrom": [10.5, 10.5, 29.0], "elements": "O O O O O O Si Si O Si Si O Si Si O O O Si O O O O O Si O Si O O O O O O Si O O Si Si Si O Si O O O O Si O O O Si O O Si Si Si O Si O O O Si O Si O O O Si O O O Si O O O Hf O Hf O O Hf O O O O O Hf Hf O O O O O O Hf O Hf O O O O Hf O O O O O O Hf Hf Hf Hf O O Hf O O O Hf Hf O O O Hf O O O Hf Hf Hf O Hf O O O Hf Hf O O Hf O O O O O Hf O O Ti O Ti O O Ti O O O O Sr O Ti O Sr O O O Ti Ti", "tags": "0100101101011100000011111000011001011101100101010000111000100011111111112112211222121222121121121111222111121211222221222121222221211211121121111111111111111111111111", "positions_angstrom": [[6.141, 8.973, 7.381], [1.019, 1.594, 12.614], [9.391, 1.949, 9.141], [10.166, 5.298, 6.335], [1.332, 7.747, 9.768], [6.963, 2.756, 8.494], [8.328, 3.2, 9.236], [3.947, 2.308, 14.258], [1.742, 6.793, 5.563], [3.626, 10.173, 10.526], [8.683, 5.002, 6.941], [9.676, 0.464, 11.199], [7.487, 4.827, 11.629], [9.438, 1.745, 16.299], [5.403, 3.307, 6.536], [3.148, 7.397, 7.74], [1.824, 9.548, 8.064], [3.17, 6.574, 6.335], [3.683, 3.306, 8.513], [4.172, 9.455, 9.13], [4.35, 1.139, 10.7], [4.351, 4.389, 10.706], [9.817, 7.687, 11.759], [3.038, 3.883, 9.877], [6.812, 0.749, 11.952], [0.199, 6.823, 6.085], [8.494, 9.266, 6.657], [4.538, 7.1, 5.607], [6.724, 8.22, 5.086], [0.428, 9.656, 13.062], [2.96, 1.656, 15.311], [7.877, 6.436, 6.72], [0.592, 8.653, 8.651], [2.084, 2.99, 10.793], [10.077, 9.801, 9.134], [9.079, 0.42, 9.631], [2.34, 6.594, 10.293], [7.449, 8.02, 14.982], [7.638, 0.006, 8.895], [5.263, 0.601, 11.996], [7.095, 4.357, 16.044], [3.407, 5.007, 6.587], [8.854, 4.558, 8.514], [2.178, 5.213, 9.44], [5.357, 8.448, 6.024], [6.708, 4.204, 12.908], [4.016, 9.436, 6.366], [4.381, 7.71, 17.409], [8.147, 7.855, 5.875], [7.968, 3.675, 6.256], [6.979, 1.038, 6.548], [7.304, 10.127, 7.369], [9.885, 8.398, 13.187], [5.087, 5.681, 10.033], [2.003, 10.265, 10.911], [4.506, 4.257, 7.502], [0.11, 7.644, 7.487], [5.345, 5.358, 8.416], [8.5, 8.779, 13.978], [3.329, 9.028, 7.814], [9.567, 7.525, 5.107], [6.842, 2.643, 6.884], [7.938, 3.483, 10.774], [1.127, 10.087, 18.216], [3.09, 3.226, 13.227], [0.712, 0.205, 11.851], [3.985, 6.881, 10.295], [4.482, 9.564, 11.826], [6.529, 5.834, 10.762], [1.707, 3.064, 12.388], [1.807, 6.338, 11.79], [2.708, 9.736, 16.302], [9.848, 3.546, 23.793], [2.879, 8.946, 18.29], [9.723, 5.275, 20.197], [9.846, 10.236, 22.267], [4.596, 9.118, 21.98], [6.373, 5.365, 20.196], [4.666, 6.461, 19.587], [4.596, 6.396, 21.781], [4.597, 3.866, 21.971], [6.344, 3.547, 23.79], [2.811, 2.417, 19.975], [8.096, 9.121, 21.974], [4.455, 1.128, 19.668], [6.346, 4.985, 22.261], [9.849, 6.352, 23.732], [9.844, 1.103, 23.744], [7.627, 2.656, 18.457], [1.095, 9.116, 21.976], [1.793, 1.974, 17.775], [2.917, 5.12, 20.088], [1.095, 7.644, 23.364], [2.794, 10.376, 20.104], [2.945, 3.766, 18.39], [8.097, 3.871, 21.978], [8.058, 1.874, 15.457], [9.868, 7.577, 19.235], [0.603, 4.165, 12.752], [6.134, 9.084, 17.514], [4.604, 1.145, 21.783], [8.096, 6.398, 21.778], [2.843, 8.792, 23.794], [6.33, 0.521, 20.169], [6.3, 7.686, 19.196], [4.601, 1.06, 13.425], [6.384, 2.386, 16.865], [1.096, 2.397, 23.369], [7.961, 6.657, 19.76], [4.596, 7.645, 23.367], [2.481, 7.113, 15.216], [9.928, 2.345, 19.794], [9.848, 4.983, 22.261], [2.847, 6.35, 23.736], [1.101, 6.393, 21.778], [9.844, 8.793, 23.791], [2.846, 10.23, 22.266], [9.767, 9.23, 18.08], [6.346, 6.353, 23.735], [6.347, 8.794, 23.793], [8.097, 1.151, 21.783], [1.142, 1.167, 19.647], [1.098, 3.864, 21.974], [7.849, 9.556, 18.609], [2.848, 3.544, 23.791], [2.847, 4.982, 22.261], [8.095, 7.648, 23.363], [4.598, 2.399, 23.365], [2.849, 1.102, 23.736], [8.193, 0.969, 19.534], [1.092, 1.144, 21.786], [1.667, 7.098, 17.685], [2.892, 7.613, 19.81], [6.346, 10.236, 22.268], [9.546, 3.872, 18.63], [9.894, 10.338, 20.093], [-0.063, 8.654, 16.253], [8.097, 2.398, 23.37], [7.396, 6.419, 14.582], [4.716, 2.478, 18.121], [6.351, 1.104, 23.743], [9.312, 0.763, 17.603], [4.416, 5.237, 18.029], [1.138, 6.304, 19.602], [2.677, 4.56, 16.44], [0.158, 1.082, 15.436], [0.812, 7.145, 15.985], [5.18, 3.079, 15.011], [8.291, 5.828, 16.354], [4.584, 9.989, 18.469], [4.776, 5.897, 14.936], [1.753, 0.793, 16.361], [8.877, 5.398, 12.124], [0.106, 7.134, 13.983], [10.012, 5.79, 16.102], [0.987, 4.571, 18.566], [3.838, 8.921, 14.334], [7.929, 7.766, 16.573], [6.098, 4.802, 14.58], [8.199, 5.481, 18.136], [8.467, 1.964, 13.076], [6.074, 8.781, 15.259], [9.811, 3.236, 16.786], [6.309, 0.483, 16.904], [3.578, 6.06, 16.39], [0.102, 6.012, 12.457]]}, "run_times": ["melt and quench of 2 cells with the learned potential PET-MAD, 64 runs (166 atoms): 2,059 to 6,243 s each on 4 vCPUs (AMD EPYC, Intel Xeon).", "r²SCAN relaxation, 128 runs (166 atoms): 95 to 902 s each on 16 vCPUs (AMD EPYC, Intel Xeon).", "HSE06 single point, 4 runs (166 atoms): 474 to 616 s each on 16 vCPUs (AMD EPYC)."]}